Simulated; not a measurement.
{"formula": "YAlC", "space_group": "Cmcm", "property": "Raman spectrum", "method": {"name": "harmonic modes at Γ, from force constants by displacements in r²SCAN+rVV10", "program": "The DFT code, with our own scripts for the modes and their symmetries", "known_error": "In our tests on 8 metals, half of 23 measured Raman lines were met within 2.1%, but three were 13 to 15% off."}, "notes": ["Only a few kinds of bond are examined in naming a mode's motion, so it may also stretch others.", "The lines' areas aren't calculated.", "The k-points can move a metal's low modes far: in our tests a denser mesh raised one by half in one metal, and made a large imaginary one real in another."], "caution": "Some of these results are doubtful; see the notes after them.", "values": {"lines_allowed_by_symmetry": 9, "strongest_line_cm-1": null, "strongest_line_percent_of_area": null, "strongest_line_efficiency_1e-9_per_cm_per_sr": null, "total_efficiency_1e-9_per_cm_per_sr": null, "lines": [{"frequency_cm-1": 159, "symmetry": "B3g", "kinetic_energy_and_motion": "Y 52%, Al 46%"}, {"frequency_cm-1": 159, "symmetry": "Ag", "kinetic_energy_and_motion": "Y 85%"}, {"frequency_cm-1": 170, "symmetry": "B1g", "kinetic_energy_and_motion": "Y 100%"}, {"frequency_cm-1": 256, "symmetry": "B1g", "kinetic_energy_and_motion": "Al 84%, C 16%"}, {"frequency_cm-1": 262, "symmetry": "B3g", "kinetic_energy_and_motion": "Al 52%, Y 48%"}, {"frequency_cm-1": 329, "symmetry": "Ag", "kinetic_energy_and_motion": "Al 63%, C 23%"}, {"frequency_cm-1": 465, "symmetry": "B3g", "kinetic_energy_and_motion": "C 97%"}, {"frequency_cm-1": 529, "symmetry": "Ag", "kinetic_energy_and_motion": "C 75%, Al 24%; stretches Al–C"}, {"frequency_cm-1": 603, "symmetry": "B1g", "kinetic_energy_and_motion": "C 84%, Al 16%; stretches Al–C"}], "optical_modes_by_where_symmetry_allows_them": {"Raman": "3Ag + 3B1g + 3B3g", "infrared": "2B1u + 2B2u + 2B3u"}}, "structure": {"cell": {"a": 3.401, "b": 11.404, "c": 5.036}, "sites": [["Y", "4c", 0, 0.1723, 0.25], ["Al", "4c", 0, 0.4293, 0.25], ["C", "4c", 0, 0.8277, 0.25]], "relaxed_in": "r²SCAN+rVV10", "starting_structure": "a calculated one from the Materials Cloud three-dimensional crystals database, as copied in the data set Massive Atomic Diversity"}, "ground_state": {"method": "r²SCAN+rVV10", "program": "dft", "energy_above_hull_meV_per_atom": 4, "magnetic_order": "none"}, "notes_on_the_results": {"notes": ["In r²SCAN+rVV10 the crystal has no gap, so any laser would be in resonance.", "A separate calculation of its harmonic spectrum, by frozen waves, found no imaginary mode at its own wavevectors."]}, "run_times": {"this_property": ["r²SCAN+rVV10 finite-difference Γ-point phonons with their ground state (6 atoms, 900 k-points): 96 s on 16 vCPUs (AMD EPYC)."]}}